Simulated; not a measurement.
{"formula": "SnTe", "space_group": "Fm-3m", "property": "the elastic constants, and the bulk, shear and Young's moduli", "method": {"name": "small strains, starting from the crystal as relaxed in r²SCAN+rVV10", "program": "our DFT code", "run_in": "r²SCAN+rVV10", "as_run": ["Our DFT code strained the relaxed crystal, in r²SCAN+rVV10."], "in_general": "The cell is strained slightly along each independent direction, its atoms are relaxed, and the elastic constants are read from the stresses, in the ground state's own method and magnetic order. The moduli are Hill's means for a dense polycrystal at 0 K. They say how a perfect crystal gives at first, and nothing of when it yields or breaks. Our DFT code, VASP or ABINIT gives the forces and stresses, and our own scripts fit the constants to them. Outside our DFT code they also relax the atoms, and they correct VASP's stress for its cutoff."}, "notes": ["Our DFT code strained the relaxed crystal, in r²SCAN+rVV10."], "caution": "Some of these results are doubtful; see the notes after them.", "values": {"bulk_modulus_in_GPa": 47, "shear_modulus_in_GPa": 32, "Young's_modulus_in_GPa": 78}, "structure": {"cell": {"a": 6.33}, "sites": [["Sn", "4a", 0, 0, 0], ["Te", "4b", 0.5, 0.5, 0.5]], "relaxed_in": "r²SCAN+rVV10", "starting_structure": "a measured one from the Crystallography Open Database"}, "notes_on_the_results": {"notes": ["Elastic constants in GPa (atoms relaxed under strains of about 1%): C₁₁ = 137, C₁₂ = 1.8, C₄₄ = 18.1.", "A polycrystal, by Hill's mean: bulk modulus 46.8 GPa, shear modulus 31.7 GPa, Young's modulus 77.6 GPa, Poisson's ratio 0.22. The crystal is so anisotropic that the mean is only a rough guide, since Reuss's and Voigt's bounds put the shear modulus between 25.6 and 37.8 GPa."]}, "run_times": {"this_calculation": ["Our DFT code, r²SCAN+rVV10 relaxation in a fixed cell for the elastic constants, 2 runs (2 atoms, 9×9×9 k-mesh, 1 step): 7 to 10 s each on 4 vCPUs (Intel Xeon)."]}}